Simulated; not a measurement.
{"formula": "CoPd2O6", "space_group": "P-31m", "property": "magnetic ordering temperature, exchange couplings and magnons", "method": {"name": "r²SCAN+U+rVV10 (U = 2.3 eV on Co) fit to collinear orders' energies, with a classical Monte Carlo", "program": "The DFT code and UppASD 6.0.2", "known_error": "On oxides and fluorides with a U it was mostly too low, and came within a quarter of the measured ordering temperature for 7 of 9 in our first test but only 1 of 11 in a second, where it gave 0.1 to 2 times the measured one, and it was far too high for a ferromagnetic iodide."}, "notes": ["These values belong to the calculated collinear order, which may well not be the real one, and another order would have others.", "The couplings are from the energies of collinear orders, with the relaxed crystal held. 16 runs were made, in cells of up to 36 atoms. The k-meshes have 24 to 48 points.", "The model leaves out anisotropy, which can hold a collinear order against a small gain.", "The Curie–Weiss temperature is much rougher than an ordering temperature, and can have the wrong sign where couplings compete.", "A coupling's neighbours are the number of such pairs that an atom of its first site has, on average.", "With the same couplings, quantum spins S would have mean-field and Curie–Weiss temperatures (S + 1)/S times as large as these classical ones.", "With a U the couplings and magnons may still be too strong. Classical spins order too low, which can hide that in the temperature.", "The remaining notes are on the crystal's structure and ground state.", "In our tests on oxides, the gap in r²SCAN with a U missed measured ones by 0.5 eV on average, and was about as often too wide as too narrow.", "r²SCAN+U+rVV10 can choose the wrong magnetic order, or give one to a crystal that really has none."], "caution": "Some of these results are doubtful; see the notes after them.", "values": {"neel_temperature_K": null, "mean_field_temperature_K": null, "curie_weiss_temperature_K": -12, "model_keeps_the_order": false, "magnon_bandwidth_meV": null, "mean_spins_with_what_they_induce_μB": {"Co": 1.0}, "chief_couplings": [{"pair": "Co–Co", "distance_Å": 4.23, "neighbours": 2, "spins": "opposed", "J_meV": -0.4}, {"pair": "Co–Co", "distance_Å": 5.15, "neighbours": 6, "spins": "67% opposed", "J_meV": -0.47}, {"pair": "Co–Co", "distance_Å": 6.66, "neighbours": 6, "spins": "33% opposed", "J_meV": 0.13}, {"pair": "Co–Co", "distance_Å": 6.66, "neighbours": 6, "spins": "33% opposed", "J_meV": -0.06}]}, "structure": {"cell": {"a": 5.148, "c": 4.226}, "sites": [["Co", "1a", 0, 0, 0], ["Pd", "2c", "1/3", "2/3", 0], ["O", "6k", 0.3193, 0, 0.2248]], "relaxed_in": "r²SCAN+U+rVV10 (U = 2.3 eV on Co)", "starting_structure": "a calculated one from the Alexandria database"}, "ground_state": {"method": "r²SCAN+U+rVV10", "program": "dft", "energy_above_hull_meV_per_atom": 100, "magnetic_order": "antiferromagnetic"}, "notes_on_the_results": {"notes": ["They are fitted to E = −Σ J e·e over pairs of unit vectors, so a positive J favours parallel spins. There are 5 couplings, out to 8.5 Å, which take in those of longer bonds. Of the couplings, 1 is too small to tell from none, and taken as none. The fit misses the energies by 0.07 meV per spin, where those energies span 2.6 meV per spin. So large a misfit could hide weak couplings that matter, so the results are rough.", "All of one atom's couplings add up to: Co +1.89 meV. In such a sum each counts as positive where it favours this order. In the model, parallel spins lie 2.5 meV per spin above this order, with the structure held.", "Cooled in UppASD, the model ends in a spiral or canted state, 0.48 meV per spin below this order. That gain is 33.6% of the cooled state's energy. In that state the Co–Co pairs at 5.15 Å that are parallel in this order have a mean cosine of −0.50, and the Co–Co pairs at 5.15 Å that are opposed in this order have a mean cosine of −0.50.", "In a classical Monte Carlo (UppASD) the cooled state orders at 7.3 K, against 11 K in mean field. Since that state isn't the collinear order that was calculated, neither of its temperatures is given as a value."]}, "run_times": {"this_property": ["r²SCAN+U+rVV10 single point, 6 runs (18 atoms, spin-polarised): from 12 s to 20 s (both of those: 48 k-points) on 4 vCPUs (AMD EPYC), summing to 95 s.", "r²SCAN+U+rVV10 single point, 10 runs (36 atoms, spin-polarised): from 14 s (24 k-points) to 23 s (30 k-points) on 16 vCPUs (AMD EPYC), summing to 3.0 min.", "UppASD, classical Heisenberg Monte Carlo temperature scan with the model's ground state (2 spins and 20 couplings per cell, supercells of some thousands of spins): 64 s on 16 vCPUs (Intel Xeon).", "Together these used 71 vCPU-minutes."]}}